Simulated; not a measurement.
{"film": "amorphous In–Zn oxide (In:Zn = 1:1)", "defect": "one H in an oxygen vacancy", "method": "Plane-wave PAW DFT in VASP 6.6.1, with the potentials In_d, Ga_d_GW, Zn, O and H, at 450 eV, in a periodic amorphous cell of about 72 metal atoms, made self-consistent at the one k-point (¼, ¼, ¼). Each run begins with a rough one in PBEsol, which in a charged cell gives a BRMIX warning, as it starts from neutral atoms. Every run is a single point at a structure that r²SCAN relaxed in our DFT code, in a cell that a learned potential had quenched. A defect's structure is a minimum from a search about one site. It needn't be the lowest there, nor its charge the stable one. The cell has one defect for about 100 O, and a uniform background cancels any charge. Its O are matched to the perfect film's by the least movement, which also names any vacant site, and a distance from the defect is from the nearest of that site and its H. r²SCAN and LAK are meta-GGAs, and HSE06 is a screened hybrid. A quadrupole coupling, as NMR sees it, is C_Q = eQV_zz/h, where V_zz is the largest principal value in size of the electric field gradient at the nucleus, with the atoms at rest and no spin. η is that tensor's asymmetry, from 0 to 1, and near 1 the sign of C_Q means little. Q is 2.85783 for ²H, −25.58 for ¹⁷O, 772 for ¹¹⁵In, 107 for ⁷¹Ga and 122 for ⁶⁷Zn, in mb (Pyykkö, Mol. Phys. 116, 1328, 2018), the last good to 8%. The cores are frozen, so their polarisation is left out. The atoms described are any H, any hydroxyl's O, the nearest metal to any H on metal and, where electrons are trapped, the nearby metal or pair of metals whose spheres gain most s electrons in r²SCAN. Beside an H, those must also match the metals that hold the electrons in our DFT code. If that leaves no O or no metal, the most changed one is added, which is that within 4 Å whose 1s level the defect moves most, up or down. In, Ga and Zn count as bonded to O within 2.65, 2.35 and 2.5 Å, and to H within 2.45, 2.2 and 2.25, and H to O within 1.3.", "film's_making": "The film is modelled by 7 cubic, periodic and stoichiometric cells of 162 atoms, with no surface and no hydrogen of their own. A learned potential cooled each from a melt, at 10 K/ps from 1,900 to 700 K, at no pressure. 5 more of this film's cells were dropped for beginning to crystallise. r²SCAN relaxed the cells to zero pressure, though a cube keeps a shear stress of about 1 GPa, and aged them: it put a vacancy (neutral, and +2) or a proton at each O, or a hydride beside each metal atom, relaxed, undid that and relaxed again, and kept any form that was over 0.04 eV lower with no O–O or metal–metal bond. A wider search can still find lower ones. A sputtered or ALD film isn't made so, and its structure may differ.", "known_errors": "Against PySCF's r²SCAN with all electrons in 11 small molecules, the gradients at In, Ga and Zn were on average 10 to 12% too small with the usual potentials, and 2 to 4% with semicore ones, which free the next s and p shells. With either they were about 4% too small at O, and 3% too large at H. In four cells of amorphous InGaZnO₄, semicore potentials raised In's by 10%, Ga's by 9% and Zn's by 4%. No value here is corrected for that. In five defects' cells with the usual potentials, a cutoff of 600 eV or four k-points moved an element's in r²SCAN by under 1% on average. No larger cell was tried, and no second code has repeated a film.", "lab_check": "Against seven measured couplings of Zn, Ga and O in crystalline oxides and hydroxides, r²SCAN's median miss was 20%, which misses our bar of 15%, LAK's 20% and HSE06's 18%. r²SCAN's were 20 to 26% too small at three Ga, 43% at the one Zn, and up to 17% too large at three O. With semicore potentials, which we tried afterwards, its median miss was 18%. We found none at In or H, or in a film.", "series": "Quadrupole couplings: single H atoms in oxygen vacancies in amorphous In–Zn oxide (In:Zn = 1:1)", "cell": {"name": "cell 1, site 74", "atoms_with_no_defect": "In36 Zn36 O90", "side_Å": 12.82, "film's_density_g/cm³": 6.32}, "charge": "−1", "hydrogen_is": "H on metal", "metals_about_the_vacant_site_in_the_perfect_film": "In2Zn", "atoms_within_4_Å_of_the_defect_or_described_below,_by_their_numbers_in_this_cell,_xyz_in_Å": "the vacant site: -0.76 0.11 -0.28; H 161: 0.00 0.00 0.00; In 10: -0.61 0.83 1.47; In 20: 0.70 -0.30 -1.88; O 143: -2.65 0.54 0.56; Zn 61: -2.54 0.37 -1.42; O 91: -1.02 0.54 -2.75; O 122: 1.62 -1.94 -0.75; O 81: 2.00 1.26 -1.54; O 142: 1.46 1.83 1.65; O 139: -0.60 -2.47 1.46; O 148: -0.73 -2.09 -2.26; In 30: -0.28 -3.01 -0.45; Zn 36: 2.73 1.41 0.24; O 115: 0.07 -0.03 3.32; O 106: -1.33 2.81 1.69; O 90: -3.81 -1.12 -1.38; Zn 40: 2.80 -1.91 0.80; Zn 48: 0.43 -1.89 2.98; Zn 44: -3.21 2.40 1.10; O 74: -2.06 3.28 -1.49; O 129: 3.78 -0.24 0.44; In 26: -4.46 -0.90 0.58; O 137: -3.59 1.47 -2.69; In 29: -4.23 1.10 3.39", "about_this_form": ["This form is a minimum in r²SCAN, but not in HSE06. Relaxing it in HSE06 in our DFT code led to another structure, with a move of 0.6 Å and a formation energy about 0.1 eV lower. All values here, HSE06's included, are at r²SCAN's structure.", "In r²SCAN this form's highest filled level lies over the conduction edge or within 0.3 eV of it, so in a larger cell the band may take its electrons.", "Its H is bonded as at charge +1, and metals nearby trap the two further electrons. Except in Ga-rich films with no In, such forms nearly always lie over their site's form at +1 in HSE06, even with the Fermi level at the conduction edge."], "nuclei": [{"nucleus": "²H of atom 161", "is": "an H on metal", "neighbours_(and_how_many_O_each_metal_has)": "In at 1.80 Å (4 O), In at 2.03 Å (5 O); nearest O at 2.64 and 2.76 Å", "C_Q_MHz": {"r²SCAN": 0.073, "LAK": 0.076, "HSE06": 0.075}, "η": {"r²SCAN": 0.03, "LAK": 0.02, "HSE06": 0.03}}, {"nucleus": "¹⁷O of atom 91", "is": "the most changed O within 4 Å", "neighbours_(and_how_many_O_each_metal_has)": "Zn at 2.03 Å (4 O), Zn at 2.07 Å (4 O), In at 2.10 Å (5 O), In at 2.18 Å (6 O)", "from_the_defect_Å": 2.52, "in_the_perfect_film": "Zn at 1.94 Å (4 O), Zn at 2.07 Å (4 O), In at 2.12 Å (6 O), In at 2.14 Å (6 O)", "moved_from_there_Å": 0.29, "in_the_perfect_film_in_r²SCAN": {"C_Q_MHz": 2.8, "η": 0.42}, "C_Q_MHz": {"r²SCAN": 3.34, "LAK": 3.16, "HSE06": 3.49}, "η": {"r²SCAN": 0.05, "LAK": 0.06, "HSE06": 0.15}}, {"nucleus": "¹¹⁵In of atom 10", "is": "the nearest metal to an H on metal", "neighbours": "O at 2.11, 2.15, 2.25 and 2.31 Å; H at 1.80 Å; nearest metal Zn at 3.06 Å", "from_the_defect_Å": 1.8, "in_the_perfect_film": "O at 2.02, 2.15, 2.18, 2.24 and 2.30 Å; nearest metal Zn at 3.10 Å", "moved_from_there_Å": 0.17, "in_the_perfect_film_in_r²SCAN": {"C_Q_MHz": -180, "η": 0.63}, "C_Q_MHz": {"r²SCAN": 247, "LAK": 242, "HSE06": 258}, "η": {"r²SCAN": 0.86, "LAK": 0.87, "HSE06": 0.81}}, {"nucleus": "¹¹⁵In of atom 29", "is": "a metal with a share of the trapped electrons", "neighbours": "O at 2.13, 2.15 and 2.25 Å; nearest metal Zn at 2.82 Å", "from_the_defect_Å": 5.15, "in_the_perfect_film": "O at 2.08, 2.11, 2.12, 2.14 and 2.21 Å; nearest metal In at 3.24 Å", "moved_from_there_Å": 0.99, "s_electrons_gained_in_r²SCAN": 0.2, "in_the_perfect_film_in_r²SCAN": {"C_Q_MHz": 341, "η": 0.27}, "C_Q_MHz": {"r²SCAN": 344, "LAK": 344, "HSE06": 361}, "η": {"r²SCAN": 0.81, "LAK": 0.88, "HSE06": 0.86}}], "other_atoms_within_4_Å": {"columns": "the atom (and its neighbours), its distance from the defect in Å, C_Q in MHz in the perfect film in r²SCAN, the same here in r²SCAN, LAK and HSE06, and η here in r²SCAN", "rows": ["In 20 (5 O and 1 H, was 6 O) 2.03 -69 153 152 167 0.14", "O 143 (In2Zn2, was In2Zn) 2.11 1.55 -1.74 -1.62 -1.94 0.58", "Zn 61 (4 O) 2.13 38.3 17.2 17.6 17.7 0.81", "O 122 (In3Zn) 2.64 2.07 2.16 2.02 2.30 0.31", "O 81 (InZn2) 2.82 3.89 4.22 3.75 4.50 0.20", "O 142 (In2Zn2) 2.87 1.22 1.37 1.28 1.39 0.82", "O 139 (InZn2) 2.93 4.29 4.29 3.94 4.52 0.66", "O 148 (In3Zn) 2.96 2.38 1.83 1.81 1.85 0.83", "In 30 (5 O) 3.06 -293 -228 -226 -242 0.62", "Zn 36 (4 O) 3.08 18.5 17.0 17.3 17.3 0.47", "O 115 (In3Zn) 3.32 -2.39 -2.71 -2.65 -2.84 0.52", "O 106 (In2Zn, was In2Zn2) 3.39 -1.41 -1.90 -1.79 -2.12 0.80", "O 90 (In2Zn) 3.47 -5.81 -4.56 -4.21 -4.87 0.52", "Zn 40 (4 O) 3.48 10.8 11.8 12.1 12.1 0.76", "Zn 48 (4 O) 3.55 10.0 -10.2 -10.2 -10.3 0.76", "Zn 44 (3 O, was 4 O) 3.63 29.6 -24.0 -24.0 -24.3 0.88", "O 74 (In2Zn) 3.63 -3.46 -3.84 -3.66 -4.01 0.85", "O 129 (In2Zn2) 3.81 -1.52 -1.52 -1.46 -1.56 0.67", "In 26 (5 O, was 4 O) 3.93 -305 -303 -301 -323 0.33", "O 137 (InZn3) 3.96 -1.73 -1.75 -1.64 -1.88 0.51"]}, "run_times": ["r²SCAN ground state, with core levels and field gradients, in VASP, 2 runs (162 atoms): 513 to 546 s each on 16 vCPUs (Intel Xeon).", "LAK ground state, with core levels and field gradients, in VASP (162 atoms): 654 s on 16 vCPUs (AMD EPYC).", "HSE06 ground state, with core levels and field gradients, in VASP (162 atoms): 2,917 s on 16 vCPUs (AMD EPYC)."]}